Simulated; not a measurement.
{"formula": "Ti4AuIn3", "space_group": "P4/mmm", "property": "magnetic moments under pressure", "method": {"name": "r²SCAN, from cells of slightly less and more volume with the shape and atoms relaxed, at 0 K", "program": "dft", "known_error": "In our tests of r²SCAN on three strongly magnetic metals, the net moment's fall with pressure was within 12% of the measured one in two of them, but three times too small in YFe₂, and in 29 crystals whose d ln m/d ln V was 1 or more, another meta-GGA found no magnetic order in half, and typically differed by a factor of two in the rest."}, "notes": ["The values leave out spin–orbit coupling.", "The remaining notes are on the crystal's structure and ground state.", "r²SCAN can give a metal moments that are too large, or that the real one lacks, and can choose the wrong order."], "caution": "Some of these results are doubtful; see the notes after them.", "values": {"log_moment_slope_with_log_volume": null, "hydrostatic_bulk_modulus_GPa": 107}, "structure": {"cell": {"a": 2.976, "c": 16.736}, "sites": [["Ti", "2g", 0, 0, 0.114], ["Ti", "2g", 0, 0, 0.3725], ["Au", "1c", 0.5, 0.5, 0], ["In", "1d", 0.5, 0.5, 0.5], ["In", "2h", 0.5, 0.5, 0.2443]], "relaxed_in": "r²SCAN", "starting_structure": "a calculated one from the Alexandria database"}, "ground_state": {"method": "r²SCAN", "program": "dft", "energy_above_hull_meV_per_atom": 21, "magnetic_order": "antiferromagnetic"}, "notes_on_the_results": {"notes": ["With 2% less and more volume (steps of 0.02 in ln V), and the shape and atoms relaxed, in the same magnetic order, the pressure changes by +2.29 and −2.00 GPa, which is a bulk modulus of 107 GPa. Each 1% of volume changes a by 0.33% and c by 0.35%.", "The integral of the spin density's size, which is 0.39 μB per atom, changes by −6.03% when squeezed and by +13.50% when stretched. Those make no single slope, as where the spin state changes. The squeezed side alone gives a d ln m/d ln V of 3.01 and the stretched side 6.75, and neither counts as a result."]}, "run_times": {"this_property": ["r²SCAN relaxation in a fixed cell, 5 runs (8 atoms, 576 k-points, spin-polarised): from 28 s to 37 s (both of those: 3 steps) on 16 vCPUs (AMD EPYC), summing to 2.8 min."]}}